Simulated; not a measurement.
{"material": "amorphous SiO₂/largely crystalline HfO₂ with an oxide layer of 75% In and 25% Sr", "family": "dipole layers between amorphous silica and largely crystalline hafnia", "design": {"dopant": "In", "codopant": "Sr", "share": 25}, "added_cations_1e14_per_cm2": {"In": 5.44, "Sr": 1.81}, "method": "Learned potentials made this structure. NEP89 quenched the two films, and PET-MAD relaxed them, and then, with every mass set to 25 u, melted the middle of the stack at 5000 K, held it at 3200 K for 4.5 ps, cooled it to 1400 K in 9 ps and then to 100 K, and relaxed it. r²SCAN at 500 eV (PAW, Γ point, dipole correction) then relaxed it for up to 12 steps, towards 0.12 eV/Å. Atoms tagged 0 stayed where the potentials put them, and those tagged 2 moved as one body. The undoped stacks' and crystalline oxides' values were calculated beforehand in the DFT code, with the same PAW files. A threshold shift is the vacuum step of a blank, which is the same stack with a layer of HfO₂, less this stack's.", "check_against_measurements": "This method missed its check: for six elements, differences between mean shifts were 0.32 V off, where 0.25 was allowed and predicting no change gives 0.44. That supports a large change's direction, and not its size. The other quantities are unchecked. No measured shift was compared for In. Measured with Sr alone, in other stacks: the most negative of five caps of unknown dose (Kirsch et al., Applied Physics Letters, 2008), whose shifts were 0.25 to 0.6 V in size (Sivasubramani et al., VLSI Symposium 2007).", "limits": "There is no silicon channel, gate metal or fixed charge, and the layer was put at the interface by hand. The potentials have no explicit long-range electrostatics. PET-MAD's energies favour large dipoles more than r²SCAN's do, so it probably exaggerates differences between layers. The slab's free faces can set its gap. The melt's height is fixed by an assumed volume for each oxide, which the added thickness mostly repeats.", "note": "This is one small glass. Its step scatters from glass to glass by 0.6 to 1.2 V, depending on the layer, so only the mean of many is a prediction. A state's shares are as the DFT code divides it among the atoms, and another division would give other shares.", "zero_of_the_shifts": "The blank only adds HfO₂ to HfO₂, which should shift nothing, yet its vacuum step lies 0.26 ± 0.05 V from that of the stack with no layer, for an unknown cause. So the zero of these shifts is unsure by about that much, and those from the blank were mostly more negative than the measured ones.", "threshold_shift_of_all_cells_V": {"mean": -0.549, "standard_error": 0.076, "cells": 127, "mean_from_the_stack_with_no_layer": -0.278}, "r2SCAN": {"vacuum_step_hafnia_less_silica_eV": -0.639, "slab_gap_eV": 2.818, "highest_filled_state_shares": {"O": 0.94, "Si": 0.01, "Hf": 0.04, "In": 0.01, "Sr": 0.0}, "lowest_empty_state_shares": {"O": 0.55, "Si": 0.03, "Hf": 0.03, "In": 0.38, "Sr": 0.02}, "threshold_shift_V": -1.267, "largest_force_left_eV_per_angstrom": 0.982, "dopants": {"In": {"effective_coordination_number": 4.67, "oxygen_bond_angstrom": 2.114, "share_of_its_oxygens_on_Si": 0.39, "share_of_its_oxygens_on_Hf": 0.52}, "Sr": {"effective_coordination_number": 5.94, "oxygen_bond_angstrom": 2.583, "share_of_its_oxygens_on_Si": 0.92, "share_of_its_oxygens_on_Hf": 0.33}}, "Si_O_Si_bridges": 39, "oxygens_on_one_Si": 17, "O_O_bonds": 0}, "structure_from_the_learned_potentials": {"cell_angstrom": [10.5, 10.5, 29.0], "elements": "O O O O O Si O Si O O O O Si O Si O Si O Si O O O O Si O Si Si Si O Si O O O Si O Si Si O Si Si O O Si O O Si O Si O O O O O O O Si Si O O O O Si O O O O O O Si O O Si O Hf O O O O Hf Hf O O Hf O O Hf O O Hf O Hf O O O O O Hf O Hf O O O O O O O Hf O O O Hf Hf Hf O O Hf O Hf Hf O O O Hf Hf Hf O O O O O O Hf Hf Hf O O Hf O O O O O O Hf O O In Sr O O In O Sr O In O O O O In O In In", "tags": "0001011101010110011000000001011011100000001011011100110001011111101111011222212112112211212122221211222212212112211212122211112221121112111112121111111111111111111", "positions_angstrom": [[1.98, 3.914, 7.912], [7.871, 2.614, 8.03], [5.545, 5.747, 6.534], [5.441, 7.898, 10.62], [4.013, 0.08, 5.954], [1.326, 1.624, 11.95], [3.719, 2.852, 17.931], [0.721, 4.829, 11.606], [9.98, 6.447, 5.152], [7.035, 5.173, 12.044], [4.756, 4.007, 8.302], [5.675, 1.572, 8.926], [0.583, 4.335, 8.642], [7.155, 9.594, 9.576], [4.41, 9.057, 11.195], [0.914, 9.46, 8.892], [7.845, 2.907, 6.415], [5.331, 3.859, 16.13], [2.164, 10.299, 9.506], [8.814, 4.104, 5.894], [8.344, 1.584, 5.58], [6.611, 7.559, 8.211], [1.002, 4.284, 5.498], [5.262, 9.753, 6.57], [1.362, 9.98, 6.378], [8.335, 0.04, 6.102], [10.143, 5.045, 5.993], [8.86, 0.846, 11.965], [5.351, 8.254, 5.947], [6.761, 5.737, 13.551], [10.428, 0.998, 12.454], [2.798, 0.661, 8.206], [1.634, 5.428, 12.763], [5.789, 10.469, 9.328], [2.582, 1.484, 12.965], [9.176, 7.733, 5.791], [5.084, 4.227, 6.732], [10.095, 8.07, 7.087], [2.203, 3.553, 6.324], [0.196, 9.522, 7.443], [6.27, 3.27, 6.164], [4.989, 9.603, 8.157], [3.822, 4.0, 16.68], [9.394, 0.018, 7.357], [8.685, 1.566, 10.455], [4.913, 2.89, 9.441], [2.123, 1.965, 6.019], [1.355, 8.157, 15.654], [8.599, 9.753, 12.081], [8.248, 4.227, 9.962], [6.756, 10.362, 6.441], [8.835, 9.25, 5.173], [4.266, 8.965, 12.785], [5.07, 10.494, 10.776], [10.26, 2.956, 8.814], [2.582, 0.539, 6.606], [6.294, 7.138, 6.664], [3.024, 9.154, 10.304], [7.734, 7.048, 5.983], [0.028, 7.94, 14.745], [9.662, 5.35, 11.863], [8.243, 5.451, 11.033], [7.964, 6.938, 10.362], [0.997, 3.209, 11.737], [1.713, 0.957, 10.522], [10.331, 5.324, 7.595], [4.426, 3.183, 10.857], [0.935, 5.118, 10.01], [8.752, 2.779, 9.384], [1.95, 0.998, 15.836], [3.7, 4.014, 5.916], [6.839, 7.964, 9.748], [6.712, 0.044, 17.938], [1.715, 7.441, 22.32], [5.212, 0.758, 23.848], [10.464, 1.071, 22.021], [5.211, 3.565, 23.786], [1.846, 7.673, 20.173], [8.715, 2.191, 22.315], [5.111, 1.229, 18.565], [5.102, 2.488, 20.18], [1.712, 0.758, 23.843], [3.373, 3.893, 19.692], [10.47, 2.285, 18.156], [5.216, 8.818, 23.794], [5.216, 7.442, 22.324], [10.409, 7.297, 18.326], [7.43, 4.668, 14.564], [3.465, 10.106, 23.419], [5.263, 0.27, 15.236], [10.466, 10.108, 23.417], [7.038, 7.854, 18.08], [3.464, 1.072, 22.028], [8.715, 6.006, 23.845], [5.21, 6.004, 23.847], [6.968, 8.85, 21.842], [7.361, 4.012, 16.424], [10.464, 6.324, 22.025], [8.621, 1.239, 18.301], [5.376, 7.661, 20.15], [1.713, 6.004, 23.841], [3.464, 6.325, 22.025], [1.711, 3.565, 23.78], [6.964, 6.326, 22.032], [3.456, 0.207, 18.166], [3.458, 3.594, 21.83], [10.462, 4.854, 23.41], [1.438, 9.022, 17.009], [10.464, 8.845, 21.839], [1.714, 6.652, 16.214], [0.019, 3.543, 19.705], [3.46, 4.855, 23.412], [5.213, 2.19, 22.318], [6.803, 5.274, 18.072], [3.648, 5.316, 17.75], [6.966, 10.108, 23.424], [6.829, 2.651, 18.266], [1.713, 2.19, 22.312], [6.936, 9.136, 19.762], [1.718, 8.816, 23.789], [8.713, 3.566, 23.784], [10.459, 3.596, 21.827], [1.853, 6.749, 18.283], [5.225, 6.634, 18.396], [1.342, 0.501, 17.592], [8.692, 2.454, 20.12], [6.962, 3.599, 21.832], [6.964, 1.076, 22.034], [8.716, 8.817, 23.797], [5.174, 10.27, 19.998], [2.625, 8.666, 14.724], [6.962, 4.856, 23.416], [6.9, 3.947, 19.771], [3.281, 9.275, 19.749], [5.096, 5.039, 19.868], [8.719, 0.759, 23.845], [8.635, 6.421, 18.372], [1.792, 2.598, 20.225], [9.058, 5.168, 16.81], [8.511, 10.362, 19.862], [2.74, 4.011, 15.52], [3.473, 8.848, 21.838], [9.89, 10.33, 17.736], [8.716, 7.444, 22.325], [8.131, 2.161, 16.195], [7.949, 9.741, 15.223], [3.254, 0.216, 14.499], [0.452, 5.023, 15.029], [8.552, 7.693, 20.171], [3.57, 7.862, 18.326], [10.257, 9.061, 19.664], [8.828, 4.915, 19.678], [3.577, 3.892, 13.094], [5.22, 7.456, 16.2], [6.365, 9.134, 16.349], [1.493, 10.215, 19.609], [7.864, 1.694, 12.913], [5.113, 5.768, 13.65], [7.348, 7.221, 13.76], [8.858, 8.611, 13.754], [1.545, 4.939, 19.227], [7.175, 1.085, 14.682], [4.33, 7.523, 14.315]]}, "structure_after_r2SCAN": {"cell_angstrom": [10.5, 10.5, 29.0], "elements": "O O O O O Si O Si O O O O Si O Si O Si O Si O O O O Si O Si Si Si O Si O O O Si O Si Si O Si Si O O Si O O Si O Si O O O O O O O Si Si O O O O Si O O O O O O Si O O Si O Hf O O O O Hf Hf O O Hf O O Hf O O Hf O Hf O O O O O Hf O Hf O O O O O O O Hf O O O Hf Hf Hf O O Hf O Hf Hf O O O Hf Hf Hf O O O O O O Hf Hf Hf O O Hf O O O O O O Hf O O In Sr O O In O Sr O In O O O O In O In In", "tags": "0001011101010110011000000001011011100000001011011100110001011111101111011222212112112211212122221211222212212112211212122211112221121112111112121111111111111111111", "positions_angstrom": [[1.98, 3.914, 7.912], [7.871, 2.614, 8.03], [5.545, 5.747, 6.534], [5.412, 7.971, 10.573], [4.013, 0.08, 5.954], [1.064, 1.758, 11.84], [2.52, 2.813, 17.379], [0.694, 5.035, 11.562], [9.98, 6.447, 5.152], [6.849, 5.167, 11.668], [4.756, 4.007, 8.302], [5.615, 1.584, 8.918], [0.583, 4.335, 8.642], [7.138, 9.661, 9.506], [4.333, 9.08, 11.19], [0.914, 9.46, 8.892], [7.845, 2.907, 6.415], [4.119, 3.864, 15.586], [2.077, 10.397, 9.507], [8.814, 4.104, 5.894], [8.344, 1.584, 5.58], [6.611, 7.559, 8.211], [1.002, 4.284, 5.498], [5.262, 9.753, 6.57], [1.362, 9.98, 6.378], [8.335, 0.04, 6.102], [10.143, 5.045, 5.993], [8.562, 0.992, 11.897], [5.351, 8.254, 5.947], [6.105, 5.588, 13.081], [10.124, 1.249, 12.335], [2.798, 0.661, 8.206], [1.662, 5.838, 12.562], [5.745, 10.496, 9.336], [2.296, 1.433, 12.814], [9.176, 7.733, 5.791], [5.084, 4.227, 6.732], [10.095, 8.07, 7.087], [2.203, 3.553, 6.324], [0.196, 9.522, 7.443], [6.27, 3.27, 6.164], [4.989, 9.603, 8.157], [2.614, 3.987, 16.182], [9.394, 0.018, 7.357], [8.45, 1.751, 10.421], [4.82, 2.878, 9.433], [2.123, 1.965, 6.019], [0.401, 8.148, 15.119], [8.312, 9.904, 11.898], [8.377, 4.436, 9.783], [6.756, 10.362, 6.441], [8.835, 9.25, 5.173], [4.04, 8.798, 12.721], [5.078, 10.498, 10.82], [10.26, 2.956, 8.814], [2.582, 0.539, 6.606], [6.294, 7.138, 6.664], [2.963, 9.302, 10.313], [7.734, 7.048, 5.983], [-0.849, 7.815, 14.172], [9.584, 5.423, 11.874], [8.207, 5.562, 10.93], [7.983, 7.112, 10.405], [0.959, 3.421, 11.798], [1.455, 1.093, 10.4], [10.331, 5.324, 7.595], [4.198, 3.085, 10.81], [0.891, 5.207, 9.964], [8.725, 2.896, 9.349], [0.729, 1.098, 15.346], [3.7, 4.014, 5.916], [6.816, 8.051, 9.717], [5.575, -0.015, 17.432], [0.488, 7.479, 21.752], [3.985, 0.796, 23.279], [9.237, 1.109, 21.453], [3.984, 3.603, 23.217], [0.597, 7.712, 19.6], [7.488, 2.228, 21.747], [3.954, 1.199, 17.965], [3.88, 2.493, 19.602], [0.485, 0.796, 23.274], [2.189, 3.869, 19.145], [9.291, 2.261, 17.638], [3.989, 8.856, 23.225], [3.989, 7.48, 21.756], [9.217, 7.265, 17.689], [6.218, 4.216, 13.994], [2.238, 10.144, 22.851], [4.322, 0.407, 15.017], [9.239, 10.146, 22.849], [5.829, 7.838, 17.495], [2.237, 1.11, 21.459], [7.488, 6.043, 23.277], [3.983, 6.042, 23.279], [5.742, 8.888, 21.274], [6.2, 3.921, 15.951], [9.237, 6.362, 21.457], [7.437, 1.215, 17.801], [4.168, 7.693, 19.567], [0.486, 6.042, 23.272], [2.237, 6.363, 21.457], [0.484, 3.603, 23.212], [5.737, 6.364, 21.464], [2.312, 0.164, 17.526], [2.231, 3.632, 21.262], [9.235, 4.892, 22.841], [0.314, 9.08, 16.41], [9.237, 8.883, 21.271], [0.717, 6.654, 15.72], [-1.19, 3.561, 19.154], [2.234, 4.893, 22.843], [3.986, 2.228, 21.75], [5.609, 5.265, 17.515], [2.449, 5.272, 17.261], [5.739, 10.146, 22.855], [5.606, 2.651, 17.714], [0.486, 2.228, 21.743], [5.74, 9.144, 19.186], [0.491, 8.854, 23.22], [7.486, 3.604, 23.216], [9.232, 3.634, 21.258], [0.641, 6.729, 17.769], [4.019, 6.625, 17.813], [0.132, 0.53, 17.084], [7.468, 2.472, 19.56], [5.736, 3.637, 21.264], [5.738, 1.113, 21.465], [7.489, 8.855, 23.229], [3.975, 10.3, 19.437], [1.675, 8.674, 14.201], [5.736, 4.893, 22.848], [5.678, 3.96, 19.216], [2.119, 9.285, 19.17], [3.896, 5.054, 19.329], [7.492, 0.797, 23.276], [7.43, 6.424, 17.798], [0.583, 2.608, 19.661], [7.852, 5.108, 16.25], [7.328, 10.348, 19.375], [1.553, 4.032, 15.017], [2.246, 8.886, 21.269], [8.71, 10.296, 17.232], [7.489, 7.482, 21.757], [7.065, 2.088, 15.821], [6.801, 9.592, 14.666], [2.307, 0.196, 14.463], [-0.735, 5.1, 14.573], [7.354, 7.687, 19.58], [2.366, 7.845, 17.776], [9.089, 9.054, 19.106], [7.627, 4.923, 19.103], [3.312, 3.709, 13.08], [4.015, 7.296, 15.619], [5.167, 9.007, 15.733], [0.351, 10.241, 19.062], [7.503, 1.761, 12.833], [4.516, 5.845, 12.85], [7.02, 6.776, 13.735], [7.977, 8.553, 13.347], [0.324, 4.928, 18.674], [6.276, 1.019, 14.245], [3.056, 7.127, 13.666]]}, "run_times": ["melt and quench of 2 cells with the learned potential PET-MAD, 64 runs (163 atoms): 2,027 to 4,912 s each on 4 vCPUs (AMD EPYC, Intel Xeon).", "r²SCAN relaxation, 127 runs (163 atoms): 136 to 1,043 s each on 16 vCPUs (AMD EPYC, Intel Xeon).", "HSE06 single point, 4 runs (163 atoms): 420 to 833 s each on 16 vCPUs (AMD EPYC, Intel Xeon)."]}